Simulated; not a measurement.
{"material": "amorphous Si₈₂H₁₃C₅ at 2.339 g/cm³", "family": "covalent amorphous films", "design": {"base": "Si", "second": "C", "second_percent": 5, "third": "H", "third_percent": 13, "fourth": null, "fourth_percent": 0, "packing": 102}, "nominal_atomic_percent": {"C": 5.0, "H": 13.0, "Si": 82.0}, "method": "One cell of this glass, which learned potentials quenched from the melt and DFT then relaxed. One cell's values scatter about the glass's. Springs hindered gas molecules from forming while it was hot, and where there is Si they also hinder any O from bonding to C or H. The density is an input. So fast a quench leaves far more dangling bonds than a real film has, and the composition may really crystallise or unmix. VASP then calculated the cells in r²SCAN+rVV10 at one k-point, without spin. A cell counts as relaxed if no force is over 0.15 eV/Å. A learned potential proposes how the ions follow a strain or a field, and directions in which it slides are pinned. That can leave one cell's modulus a fifth too high. The moduli are Voigt's averages, an upper bound. Neighbours are counted within 0.4 Å of the sum of their covalent radii but not across four-membered rings, and their means are over the atoms other than hydrogen. The mean bond length averages each kind of bond's median, and leaves out bonds to hydrogen. The formation energy is from the elements' crystals and molecules, whose runs had their own cutoff and k-meshes, with no correction. The electrons' responses are plain r²SCAN's. The spectrum is of independent electrons on a finer mesh, with the empty bands raised by HSE06's shift. The index is at 633 nm, from ε∞ in a finite field, with that spectrum's dispersion. A defect's absorption can pull a cell's index below √ε∞.", "check_against_measurements": {"summary": "Against measurements on deposited films, at their measured densities, this method's mean error, and its root-mean-square error in a change, were: Young's modulus 15% high and 31% (9 cases, and 4 with no value); index 31% high and 76% (10 cases, and 7 with no value); dielectric constant κ 4% low and 23% (13 cases, and 1 with no value). Over amorphous materials of all sorts, they were 1% high and 2% for 50 bond lengths, and 1% high and 13% for 53 coordination numbers. The index did no better than predicting no change. No formation energy or thermal conductivity was compared.", "properties": {"Young's modulus": {"bar": "missed, with an error in a change of 31%, against a bar of 22% and 143% for predicting no change", "least_change_taken_as_resolved": "37%"}, "dielectric constant κ": {"bar": "missed, with an error in a change of 23%, against a bar of 15% and 40% for predicting no change", "least_change_taken_as_resolved": "27%"}, "mean bond length": {"bar": "missed, with an error in a change of 2.7% among films, against a bar of 2% and 22% for predicting no change", "least_change_taken_as_resolved": "4%"}, "mean coordination number": {"bar": "missed, with an error in a change of 13% (15% among films), against a bar of 10% and 69% for predicting no change", "least_change_taken_as_resolved": "17%"}}, "failed": {"refractive index": "an error in a change of 76%, against a bar of 3.5% and 18% for predicting no change"}}, "atoms_in_the_cell": {"C": 5, "H": 14, "Si": 89}, "density_g_per_cm3": 2.339, "youngs_modulus_gpa": 103.746, "mean_coordination": 4.021, "mean_bond_length_angstrom": 2.321, "formation_energy_ev_per_atom": 0.279, "pressure_gpa": 0.684, "bulk_modulus_gpa": 71.823, "shear_modulus_gpa": 41.194, "hse06_gap_between_levels_at_gamma_ev": 0.372, "failures": ["It gave no response to a field. Its ε∞ was very uneven or far too large, as a level in the gap can make it, and is left out."], "structure_from_the_learned_potential": {"cubic_cell_side_angstrom": 12.225, "positions_angstrom": {"C": [[2.56, 11.312, 0.453], [3.053, 9.689, 10.398], [5.555, 11.338, 11.514], [5.762, 10.739, 6.421], [3.076, 0.477, 10.055]], "H": [[0.304, 2.206, 5.537], [6.825, 5.085, 5.175], [11.801, 2.209, 2.485], [2.192, 7.121, 10.712], [10.851, 1.495, 4.827], [9.323, 7.9, 2.21], [7.242, 6.797, 1.836], [5.705, 9.937, 1.637], [8.886, 10.897, 7.286], [5.447, 6.779, 0.66], [10.752, 9.351, 9.011], [7.461, 2.314, 3.81], [2.181, 5.54, 0.986], [4.863, 4.657, 10.12]], "Si": [[0.207, 2.994, 11.94], [4.106, 11.001, 5.509], [2.349, 3.207, 3.47], [8.306, 7.018, 2.845], [11.745, 6.904, 8.064], [9.915, 2.184, 5.75], [9.507, 7.249, 7.654], [4.871, 10.566, 3.353], [10.425, 4.13, 8.86], [11.716, 5.27, 2.971], [3.581, 12.114, 8.334], [2.655, 0.328, 1.726], [9.755, 8.377, 5.622], [6.766, 3.876, 8.004], [4.563, 6.394, 3.8], [9.385, 11.312, 2.046], [2.667, 5.244, 4.611], [8.74, 3.375, 1.707], [11.949, 0.758, 11.794], [3.651, 11.272, 11.24], [0.269, 0.886, 7.964], [6.143, 9.768, 0.19], [0.791, 10.165, 4.754], [1.378, 1.535, 4.773], [5.224, 7.699, 11.732], [0.953, 12.026, 3.297], [5.754, 2.541, 11.617], [6.693, 10.231, 4.798], [9.029, 4.046, 10.651], [9.717, 0.877, 11.293], [1.172, 10.017, 10.297], [11.733, 8.232, 4.171], [8.903, 11.0, 10.558], [4.508, 2.513, 5.759], [7.305, 2.68, 9.921], [3.216, 5.896, 8.186], [9.416, 4.975, 3.381], [7.598, 8.048, 4.795], [6.166, 0.544, 0.448], [6.818, 4.337, 0.653], [3.0, 4.119, 6.649], [6.615, 11.217, 9.923], [9.834, 10.66, 6.143], [9.369, 8.803, 9.465], [8.739, 5.044, 7.512], [9.207, 7.749, 11.599], [2.436, 8.074, 7.408], [8.631, 0.864, 9.265], [3.627, 9.691, 8.616], [1.171, 0.133, 10.01], [2.78, 9.09, 5.305], [6.313, 6.984, 9.786], [10.42, 4.189, 0.268], [12.182, 7.262, 1.915], [3.316, 4.642, 0.589], [11.069, 6.481, 12.176], [1.082, 4.029, 9.948], [2.404, 2.482, 0.626], [3.064, 0.733, 6.189], [0.587, 6.191, 4.784], [0.447, 3.369, 2.129], [3.54, 2.148, 10.805], [10.38, 1.855, 8.036], [2.0, 8.288, 1.415], [1.091, 10.235, 0.497], [7.068, 9.064, 9.049], [7.754, 5.895, 11.244], [5.56, 9.074, 7.3], [6.167, 6.386, 5.586], [11.844, 5.785, 10.034], [0.406, 9.1, 8.223], [5.501, 5.891, 7.826], [4.621, 2.677, 3.395], [3.374, 4.55, 10.369], [6.473, 1.896, 6.75], [9.891, 4.476, 5.617], [8.589, 11.52, 4.322], [1.042, 3.229, 7.65], [8.463, 0.997, 1.033], [11.701, 11.634, 1.531], [8.49, 9.804, 0.371], [3.607, 8.496, 3.176], [4.866, 0.519, 2.382], [3.004, 8.126, 11.465], [7.899, 1.457, 4.959], [11.97, 5.044, 6.621], [5.894, 12.067, 7.788], [5.087, 4.718, 2.178], [12.09, 10.979, 6.773]]}}, "structure_relaxed_by_dft": {"cubic_cell_side_angstrom": 12.225, "positions_angstrom": {"C": [[2.596, 11.307, 0.449], [3.014, 9.68, 10.381], [5.586, 11.307, 11.503], [5.76, 10.588, 6.427], [3.133, 0.496, 10.025]], "H": [[0.291, 2.087, 5.613], [6.909, 5.012, 4.999], [11.744, 2.213, 2.407], [2.253, 7.08, 10.725], [10.854, 1.712, 4.718], [9.328, 7.829, 2.135], [7.193, 6.802, 1.842], [5.735, 9.913, 1.673], [8.874, 10.934, 7.248], [5.28, 6.916, 0.979], [10.773, 9.66, 9.021], [7.387, 2.328, 3.821], [2.272, 5.655, 0.927], [5.145, 5.365, 10.274]], "Si": [[0.208, 3.006, 11.878], [4.069, 10.893, 5.53], [2.313, 3.202, 3.45], [8.299, 6.991, 2.812], [12.195, 7.118, 8.021], [9.907, 2.276, 5.717], [9.794, 7.349, 7.648], [4.833, 10.532, 3.374], [10.38, 4.252, 8.832], [11.684, 5.276, 2.941], [3.527, 12.055, 8.296], [2.701, 0.354, 1.689], [9.793, 8.455, 5.588], [6.815, 3.841, 8.002], [4.55, 6.351, 3.766], [9.424, 11.264, 2.041], [2.655, 5.223, 4.602], [8.792, 3.29, 1.689], [11.974, 0.766, 11.794], [3.666, 11.264, 11.22], [0.266, 0.966, 7.993], [6.162, 9.751, 0.227], [0.817, 10.17, 4.775], [1.372, 1.526, 4.782], [5.216, 7.68, 11.919], [1.008, 12.033, 3.291], [5.783, 2.515, 11.665], [6.684, 10.18, 4.784], [9.071, 4.021, 10.664], [9.757, 0.727, 11.197], [1.143, 10.113, 10.383], [11.746, 8.252, 4.15], [8.913, 10.855, 10.491], [4.521, 2.444, 5.779], [7.311, 2.7, 9.953], [3.47, 5.774, 8.147], [9.395, 4.953, 3.358], [7.637, 8.034, 4.774], [6.203, 0.509, 0.454], [6.832, 4.267, 0.72], [3.019, 4.088, 6.629], [6.607, 11.091, 9.887], [9.816, 10.745, 6.092], [9.1, 8.681, 9.456], [8.705, 5.208, 7.52], [9.19, 7.705, 11.618], [2.287, 7.773, 7.444], [8.576, 0.893, 9.224], [3.365, 9.616, 8.543], [1.213, 0.208, 10.035], [2.727, 8.972, 5.396], [6.135, 6.62, 10.046], [10.467, 4.187, 0.276], [12.18, 7.267, 1.89], [3.343, 4.686, 0.51], [11.103, 6.492, 12.116], [1.132, 4.122, 9.984], [2.446, 2.524, 0.59], [3.061, 0.67, 6.163], [0.565, 6.18, 4.768], [0.414, 3.372, 2.087], [3.612, 2.19, 10.756], [10.365, 1.925, 8.021], [1.994, 8.276, 1.412], [1.107, 10.241, 0.554], [6.774, 8.777, 9.175], [7.791, 5.831, 11.398], [5.351, 8.98, 7.373], [6.242, 6.295, 5.46], [11.862, 5.855, 9.935], [12.181, 9.498, 8.454], [5.732, 5.916, 7.713], [4.59, 2.629, 3.41], [3.415, 4.533, 10.272], [6.499, 1.815, 6.79], [9.828, 4.586, 5.622], [8.54, 11.53, 4.28], [1.026, 3.3, 7.7], [8.517, 0.92, 0.967], [11.727, 11.654, 1.542], [8.509, 9.764, 0.369], [3.563, 8.467, 3.222], [4.901, 0.483, 2.398], [3.016, 8.136, 11.47], [7.898, 1.477, 4.946], [11.921, 5.095, 6.631], [5.859, 11.939, 7.772], [5.063, 4.664, 2.167], [12.059, 11.144, 6.72]]}}, "run_times": ["melt and quenches on learned NEPs in LAMMPS, and an anneal on PET-MAD-S 1.6, 6 runs (107 to 110 atoms): 2,586 to 2,745 s each on 4 vCPUs (Intel Xeon).", "r²SCAN+rVV10 relaxation in VASP, 6 runs (107 to 110 atoms): 412 to 1,382 s each on 16 vCPUs (AMD EPYC).", "r²SCAN response to a field in VASP, 3 runs (108 to 110 atoms): 2,146 to 4,926 s each on 16 vCPUs (AMD EPYC).", "r²SCAN+rVV10 force constants in VASP, 3 runs (108 to 110 atoms): 505 to 792 s each on 16 vCPUs (AMD EPYC, Intel Xeon).", "r²SCAN+rVV10 elastic constants in VASP, 6 runs (107 to 110 atoms): 598 to 3,311 s each on 16 vCPUs (AMD EPYC, Intel Xeon).", "HSE06 levels in VASP, 4 runs (107 to 110 atoms): 100 to 308 s each on 16 vCPUs (AMD EPYC).", "r²SCAN optical spectrum in VASP, 4 runs (107 to 110 atoms): 322 to 884 s each on 16 vCPUs (AMD EPYC, Intel Xeon).", "r²SCAN response to a field in VASP, with no result: 61 s on 16 vCPUs (Intel Xeon)."]}